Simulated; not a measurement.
{"formula": "Ba2Mn2F11", "space_group": "P3_2", "property": "orbital make-up of the electronic states", "method": {"name": "r²SCAN+U (U = 1.7 eV on Mn), with Löwdin's projections of the states", "program": "our DFT code", "known_error": "In our tests on eleven compounds of Cr to Ni, VASP's U, which acts on other orbitals than our DFT code's, gave the d states 1 to 9 points more of the valence edge, in one made the lowest empty state another band's, and moved the d states' centre up by up to 0.4 eV and the anion's p down by up to 0.6 in the five where those were compared, while another choice of orbitals often changes a share by 10 to 60% of itself."}, "notes": ["Our DFT code projects the states on free atoms' orbitals, made orthogonal by Löwdin's method, and our own script averages over energy, so counts and shares are approximate.", "A shell's centre is the mean energy of the middle 80% of its filled states, over all its element's atoms, and its marks are the means around their 10% and 90% points. Its count includes its share of the bonds, so a formally empty shell has one too.", "What a shell has below the lowest energy that is counted, as in the 2s bands of N, O and F, is left out, so its count can be short.", "Energies are from the valence-band top, and states are counted down to −12 eV, or −17 for Ba 5p. A shell may have gaps between its marks, so its centre is a mean and needn't be a level. Weight in a distant band can pull a mark far out, and the centre too.", "The U lowers the filled states of the shell that it acts on and raises the empty ones, so these figures depend on its size.", "The shares of the highest filled and the lowest empty state are means over any states that are degenerate with them. Those within 0.3 eV can differ, since a flatter band nearby can outweigh that state.", "The rest of the states lies in shells that aren't named, such as most elements' outer s, or in no orbital, as between the atoms. Most metals' empty p shells aren't projected on, so their neighbours' counts and shares take in part of that weight.", "The empty d shell of Ba is projected on for the shares, and not for the counts.", "The d shell of Ba is wide enough to take in part of the neighbours' states, so its weight in the filled states can be too high.", "These states are calculated without spin–orbit coupling, which would split Ba 5p.", "The remaining notes are on the crystal's structure and ground state.", "In our tests on five chlorides and bromides, the gap in r²SCAN with a U was up to 1.5 eV too narrow. We have tested no fluoride, whose gap may be several eV too narrow.", "r²SCAN+U can choose the wrong magnetic order, or give one to a crystal that really has none."], "caution": "The crystal's structure or ground state is in some doubt; see the notes after the results.", "values": {"filled_shells": {"Ba 5p": {"electrons_per_atom": 6.0, "centre_eV": -10.09, "lower_mark_eV": -10.3, "upper_mark_eV": -9.0}, "Mn 3d": {"electrons_per_atom": 4.7, "centre_eV": -4.34, "lower_mark_eV": -6.4, "upper_mark_eV": -1.3}, "F 2p": {"electrons_per_atom": 5.7, "centre_eV": -3.46, "lower_mark_eV": -5.7, "upper_mark_eV": -1.5}}, "shares_within_0.3_eV_of_the_valence_band_top_percent": {"Mn 3d": 52, "F 2p": 44, "the rest": 3}, "shares_within_0.3_eV_of_the_conduction_band_bottom_percent": {"Mn 3d": 61, "F 2p": 34, "Ba 5d": 1, "the rest": 5}, "shares_of_the_highest_filled_state_percent": {"Mn 3d": 52, "F 2p": 45, "the rest": 3}, "shares_of_the_lowest_empty_state_percent": {"Mn 3d": 62, "F 2p": 32, "Ba 5d": 1, "the rest": 5}, "other_spins_edge_below_the_valence_band_top_eV": 0.67, "other_spins_edge_above_the_conduction_band_bottom_eV": 1.2, "top_and_bottom_have_opposite_spins": false}, "structure": {"cell": {"a": 7.483, "c": 13.639}, "sites": [["Ba", "3a", 0.033, 0.1824, 0], ["Ba", "3a", 0.0818, 0.4765, 0.5084], ["Mn", "3a", 0.133, 0.7345, 0.092], ["Mn", "3a", 0.4445, 0.1606, 0.5871], ["F", "3a", 0.053, 0.25, 0.6619], ["F", "3a", -0.0123, 0.757, 0.505], ["F", "3a", 0.0238, 0.2505, 0.328], ["F", "3a", 0.2194, 0.1723, 0.8274], ["F", "3a", 0.1518, 0.4783, 0.8596], ["F", "3a", 0.3074, 0.6683, 0.0285], ["F", "3a", 0.4748, 0.368, 0.6718], ["F", "3a", 0.2853, 0.2142, 0.5056], ["F", "3a", 0.5476, 0.5894, 0.834], ["F", "3a", 0.5999, 0.0959, 0.6646], ["F", "3a", 0.6573, 0.3283, 0.1912]], "relaxed_in": "r²SCAN+U (U = 1.7 eV on Mn)", "starting_structure": "a calculated one from the Materials Project"}, "ground_state": {"method": "r²SCAN+U", "program": "our DFT code", "energy_above_hull_meV_per_atom": 67, "magnetic_order": "ferromagnetic", "kind_of_order_is_decided_in_this_method": false}, "notes_on_the_results": {"notes": ["The highest energy at which Ba 5p holds most of the states is −9.81 eV, and the next band begins 2.80 eV above that.", "The remaining notes are on the crystal's structure and ground state.", "The crystal's relaxation moved far from the starting structure.", "The magnetic order is undecided, since the lowest states are too close to rank with confidence.", "The electrons with a U may settle in several states, and this is the lowest that a search found in this cell."]}, "run_times": {"this_property": ["Our DFT code, r²SCAN+U single point with density of states, 2 runs (45 atoms, 48 k-points, 324-point k-mesh for the density of states, spin-polarised): 9.2 to 9.5 min each on 16 vCPUs (AMD EPYC).", "Of these, the runs added for the analysis of the shells (methods run: r²SCAN+U) used 2.5 vCPU-hours.", "Of these, the runs added for the analysis of the band edges (methods run: r²SCAN+U) used 2.5 vCPU-hours.", "A calculation may also rest on runs that weren't added for it."]}}